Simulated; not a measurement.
{"material": "amorphous Zn₃₇In₃₅Si₂₈ oxide", "family": "amorphous oxide semiconductors", "design": {"base": "Zn", "second": "In", "second_percent": 35, "third": "Si", "third_percent": 28, "fourth": null, "fourth_percent": 0}, "nominal_atomic_percent": {"In": 14.26, "O": 59.27, "Si": 11.41, "Zn": 15.07}, "method": "The learned potential PET-MAD-S 1.6 cooled 6 melts of about 98 atoms (starting temperature 3200 to 3800 K) at 70 to 84 K/ps, with its pressure corrected to DFT's, to 45% of their starting temperature, and then to 300 K in a few ps. r²SCAN+rVV10 then relaxed each glass's atoms and volume at 0 K. Springs kept the hot anions from pairing. So fast a quench leaves more disorder than a real glass has, and the composition may really crystallise or unmix. VASP then calculated the cells in r²SCAN+rVV10 at one k-point, without spin. A cell counts as relaxed if no force is over 0.15 eV/Å. A learned potential proposes how the ions follow a strain or a field, and directions in which it slides are pinned. That can leave one cell's modulus a fifth too high. The moduli are Voigt's averages, an upper bound. Neighbours are counted within 1.32 times the cation's usual distance to its three nearest anions, and their means are over the cations. The mean bond length averages each kind of bond's median. The formation energy is from the elements' crystals and molecules, whose runs had their own cutoff and k-meshes, with no correction. The electrons' responses are plain r²SCAN's. ε∞ is from our DFT code, by perturbation theory on a 3×3×3 mesh, with the cells as VASP had relaxed them. The ions' part of κ is VASP's, with Born charges from a finite field at one k-point. The spectrum is VASP's, of independent electrons on a 3×3×3 mesh, with the empty bands raised by HSE06's shift. Tauc's line is fitted where α is 30,000 to 200,000 per cm, and no gap is given where it ends well below the cells' lowest transitions. The index is at 633 nm, from our DFT code's ε∞, with that spectrum's dispersion.", "check_against_measurements": {"summary": "Against measurements on dense films and bulk glasses of oxides and oxynitrides, this method's mean error, and its root-mean-square error in a change, were: density 1% low and 5% (45 cases); Young's modulus 18% low and 21% (29 cases); index 1% high and 3% (34 cases); dielectric constant κ 3% low and 37% (76 cases); Tauc gap 13% low and 23% (31 cases, and 1 with no value). Over amorphous materials of all sorts, they were 1% high and 2% for 50 bond lengths, and 1% high and 13% for 53 coordination numbers. No formation energy or thermal conductivity was compared. Those cases had ε∞ from VASP's finite field at one k-point, so the index and κ with our DFT code's ε∞ haven't been compared with measurements.", "properties": {"density": {"bar": "met", "least_change_taken_as_resolved": "12%"}, "Young's modulus": {"bar": "missed, with an error in a change of 21% (23% among films), against a bar of 11% and 64% for predicting no change", "least_change_taken_as_resolved": "26%"}, "refractive index": {"bar": "missed, with an error in a change of 4.1% among films, against a bar of 3.5% and 19% for predicting no change", "least_change_taken_as_resolved": "7%"}, "dielectric constant κ": {"bar": "missed, with an error in a change of 37% (45% among films), against a bar of 15% and 90% for predicting no change", "least_change_taken_as_resolved": "57%"}, "mean bond length": {"bar": "missed, with an error in a change of 2.7% among films, against a bar of 2% and 22% for predicting no change", "least_change_taken_as_resolved": "4%"}, "mean coordination number": {"bar": "missed, with an error in a change of 13% (15% among films), against a bar of 10% and 69% for predicting no change", "least_change_taken_as_resolved": "17%"}}}, "density_g_per_cm3": {"mean": 5.156, "standard_error": 0.023, "cells": 6}, "youngs_modulus_gpa": {"mean": 91.628, "standard_error": 3.816, "cells": 6}, "refractive_index": {"mean": 1.915, "standard_error": 0.003, "cells": 4}, "static_dielectric_constant": {"mean": 11.036, "standard_error": 0.184, "cells": 4}, "mean_coordination": {"mean": 4.638, "standard_error": 0.016, "cells": 6}, "mean_bond_length_angstrom": {"mean": 1.972, "standard_error": 0.004, "cells": 6}, "formation_energy_ev_per_atom": {"mean": -2.114, "standard_error": 0.004, "cells": 6}, "reuss_lower_bound_on_youngs_modulus_gpa": 80.268, "neighbours": {"In": {"O": {"number": 5.488, "median_distance_angstrom": 2.153}}, "O": {"In": {"number": 1.321, "median_distance_angstrom": 2.153}, "Si": {"number": 0.768, "median_distance_angstrom": 1.633}, "Zn": {"number": 1.1, "median_distance_angstrom": 1.992}}, "Si": {"O": {"number": 4.0, "median_distance_angstrom": 1.633}}, "Zn": {"O": {"number": 4.315, "median_distance_angstrom": 1.992}}}, "notes_on_the_results": {"remarks": ["HSE06's highest filled and lowest empty levels at Γ, which may be a defect's, lie 3.00, 2.96, 2.89, 3.11 eV apart in the cells. It puts the six levels on each side of the gap 1.23 eV further apart, on average, than r²SCAN does.", "No Tauc gap is given, since the fitted line ends below the cells' lowest transitions.", "The cells' own indices are 1.919, 1.907, 1.913, 1.919, and those cells' mean density is 5.150 g/cm³."]}, "run_times": ["r²SCAN response to a field in our DFT code, 4 runs (98 to 101 atoms): 23 to 30 s each on one H100."]}